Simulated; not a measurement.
{"formula": "InAlF6", "space_group": "P-31c", "property": "elastic stiffness", "method": {"name": "r²SCAN, from the stresses under strains of about 1% with the atoms relaxed, at 0 K", "program": "dft", "known_error": "In our tests of r²SCAN on semiconductors and insulators without moments, the bulk modulus was typically 6% from the measured one (167 crystals), and the shear modulus 4%, mostly too high (57)."}, "notes": ["The constants are the independent ones, in Voigt's notation, with x along a and y in the plane of a and b.", "The first three moduli are a polycrystal's, as Hill's means of Reuss's and Voigt's bounds, and they give the sound speeds and the Debye temperature. The hydrostatic bulk modulus is a single crystal's, in the limit of zero pressure. The minimum conductivity is Cahill's estimate of what vibrations alone would carry in the same solid fully disordered, at high temperature, and isn't the crystal's.", "An elastically stable crystal can still have unstable vibrations.", "The remaining notes are on the crystal's structure and ground state.", "The gap of a halide in r²SCAN is typically 25 to 35% too narrow, by our tests."], "caution": "The crystal's structure or ground state is in some doubt; see the notes after the results.", "structure": {"cell": {"a": 4.924, "c": 9.149}, "sites": [["In", "2c", "1/3", "2/3", 0.25], ["Al", "2b", 0, 0, 0], ["F", "12i", 0.0169, 0.3074, 0.1147]], "relaxed_in": "r²SCAN", "starting_structure": "a calculated one from the Alexandria database"}, "values": {"bulk_modulus_GPa": 47.0, "shear_modulus_GPa": 40.8, "young_modulus_GPa": 95.0, "poisson_ratio": 0.16, "elastically_stable": true, "elastic_constants_GPa": {"C11": 77.9, "C12": 14.0, "C13": 33.2, "C33": 129, "C44": 63.2, "C15": -15.3}, "density_g_per_cm3": 4.42, "hydrostatic_bulk_modulus_GPa": 44.5, "bulk_modulus_bounds_GPa": [44.5, 49.5], "shear_modulus_bounds_GPa": [36.4, 45.3], "universal_anisotropy_index": 1.3, "bulk_over_shear_modulus": 1.15, "young_moduli_along_x_y_z_GPa": [64.4, 64.4, 105], "linear_compressibilities_along_x_y_z_per_TPa": [9.93, 9.93, 2.64], "longitudinal_sound_speed_km_per_s": 4.79, "transverse_sound_speed_km_per_s": 3.04, "mean_sound_speed_km_per_s": 3.34, "debye_temperature_K": 435, "minimum_lattice_thermal_conductivity_W_per_m_K": 1.2}, "ground_state": {"method": "r²SCAN", "program": "dft", "energy_above_hull_meV_per_atom": 10, "magnetic_order": "none"}, "notes_on_the_results": {"notes": ["The remaining notes are on the crystal's structure and ground state.", "Another structure of this formula, one from Alexandria in space group R-3, lies 10 meV per atom below the crystal."]}, "run_times": {"this_property": ["r²SCAN relaxation in a fixed cell for the elastic constants, 5 runs (16 atoms, 144 k-points): from 6 s (1 step) to 17 s (5 steps) on 16 vCPUs (AMD EPYC), summing to 67 s."]}}